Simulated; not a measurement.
{"formula": "HfMnAl2", "space_group": "P4/mmm", "property": "plasma frequency and Fermi velocity", "method": {"name": "r²SCAN", "program": "The DFT code and BoltzTraP2 26.3.1", "known_error": "In our tests on 28 metals, its plasma frequencies missed the measured ones by 13% in the median and were mostly too high, most of all in the magnets Fe and FeSn, at 1.7 and 2.6 times the measured."}, "notes": ["BoltzTraP2 interpolated the bands from 246 irreducible k-points. The sums over the Fermi surface are at 300 K, without spin–orbit coupling, averaged over magnetic domains. The plasma frequency is Drude's, unscreened. All electrons are taken to have one mean free path λ, which isn't calculated. Correlations that make electrons heavier are left out.", "These are the figures of the magnetic order that is given, and can change much with that order.", "The remaining notes are on the crystal's structure and ground state.", "r²SCAN can give a metal moments that are too large, or that the real one lacks, and can choose the wrong order."], "caution": "The crystal's structure or ground state is in some doubt; see the notes after the results.", "values": {"plasma_frequency_eV": 3.38, "rms_fermi_velocity_1e5_m_per_s": 4.53, "resistivity_times_mean_free_path_1e-16_ohm_m2": 20.7, "lowest_plasma_frequency_eV": 3.23, "highest_plasma_frequency_eV": 3.45, "resistivity_times_mean_free_path_along_best_axis_1e-16_ohm_m2": 19.9, "resistivity_times_mean_free_path_along_worst_axis_1e-16_ohm_m2": 22.4}, "structure": {"cell": {"a": 4.078, "c": 4.002}, "sites": [["Hf", "1a", 0, 0, 0], ["Mn", "1c", 0.5, 0.5, 0], ["Al", "2e", 0, 0.5, 0.5]], "relaxed_in": "r²SCAN", "starting_structure": "a calculated one from the Alexandria database"}, "ground_state": {"method": "r²SCAN", "program": "dft", "energy_above_hull_meV_per_atom": 83, "magnetic_order": "antiferromagnetic"}, "notes_on_the_results": {"notes": ["The plasma frequency is 3.45 eV in the ab plane and 3.23 along c, with a root mean square of 3.38. On their own k-mesh, these sums have 0.35 states per eV and atom at the Fermi level.", "The resistivity times λ is 19.9 × 10⁻¹⁶ Ω m² in the ab plane and 22.4 along c, with a harmonic mean of 20.7.", "The remaining notes are on the crystal's structure and ground state.", "In its magnetic order, a distortion strains the crystal by up to 0.3%, which is averaged out in the structure that is given."]}, "run_times": {"this_property": ["r²SCAN single point with band energies, 3 runs (8 atoms, 1,728 k-points, spin-polarised): from 24 s (bands at 97 k-points) to 75 s (bands at 246 k-points) on 16 vCPUs (Intel Xeon), summing to 2.7 min.", "BoltzTraP2, band interpolation and Boltzmann transport, 2 runs (8 atoms): 6 s (10 bands, 246 irreducible k-points) and 7 s (8 bands, 97 irreducible k-points) on 4 vCPUs (Intel Xeon).", "Together these used 44 vCPU-minutes."]}}